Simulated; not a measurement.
{"formula": "La2O3", "space_group": "Ia-3", "property": "thermal expansion", "method": {"name": "the quasi-harmonic approximation to first order (Grüneisen's relation), by finite displacements in r²SCAN", "program": "The DFT code for the forces and stresses, with our own scripts for the phonons and their sums", "known_error": "In our test of r²SCAN on 31 insulators without moments, mostly simple and all bonded in three dimensions, the mean coefficient near 300 K was typically 9% from the measured one, and nine in ten were within 20%."}, "notes": ["The phonons are frozen waves at one special wavevector, in a supercell of 80 atoms, with the crystal pulled and pushed by up to 0.8%.", "The modes and the stiffness are kept as at 0 K, so above 300 K a real crystal's coefficient usually rises further than these do.", "The full quasi-harmonic approximation, which lets the crystal soften as it swells and here, as a simplification, takes each frequency as a straight line in the strain, tends to overshoot in insulators.", "In our test, a finer set of wavevectors typically moved the Grüneisen parameter of a group of modes by under 0.1, but by up to 0.4, and its mean frequency by up to 6%.", "The listed modes are at the volume of 0 K, and their Grüneisen parameters are for pressure from all sides. A single mode's is less sure than a group's, above all at a low frequency.", "Left out are defects, melting and other changes of phase, and any anharmonicity beyond the modes' shift with strain.", "A mean coefficient is over the directions, and at one temperature unless a range is named. The bulk moduli are Reuss's bound. Those at 0 and 300 K are the static lattice's at those temperatures' volumes, so they have only the softening that comes from swelling. The modes are grouped by frequency, and their Grüneisen parameters are weighted by heat capacity. Those, the thermal pressures and any compliances are at the volume of 0 K with zero-point motion, and the mean coefficient is the thermal pressure over three times the modulus there.", "The remaining notes are on the crystal's structure and ground state.", "The gap in r²SCAN is typically 20 to 30% too narrow, by our tests."], "values": {"mean_linear_expansion_at_300_K_1e-6_per_K": 7.5, "mean_linear_expansion_by_temperature_1e-6_per_K": {"100 K": 3.3, "200 K": 6.4, "300 K": 7.5, "400 K": 8.0, "500 K": 8.3, "700 K": 8.5, "1000 K": 8.6, "1300 K": 8.7}, "mean_linear_expansion_from_300_to_1000_K_1e-6_per_K": 8.3, "fully_quasi_harmonic_expansion_at_300_K_1e-6_per_K": 7.8, "mean_gruneisen_parameter_at_300_K": 1.35, "mean_frequency_by_third_of_the_modes_cm-1": {"lowest": 115, "middle": null, "highest": 397}, "gruneisen_parameter_by_third_of_the_modes": {"lowest": 0.8, "middle": 1.9, "highest": 1.4}, "part_of_mean_expansion_by_third_of_the_modes_1e-6_per_K": {"lowest": 1.7, "middle": 3.6, "highest": 2.2}, "thermal_pressure_at_300_K_MPa_per_K": 2.6, "zero_point_swelling_percent_of_volume": 0.51, "volume_at_300_K_Å3_per_atom": 18.58, "density_at_300_K_g_per_cm3": 5.82, "static_bulk_modulus_GPa": 119, "bulk_modulus_at_0_K_GPa": 116, "bulk_modulus_at_300_K_GPa": 115, "heat_capacity_at_constant_pressure_at_300_K_J_per_K_mol_atoms": 21.9, "specific_heat_at_300_K_J_per_g_K": 0.336, "calculated_wavevectors": [{"at": "H", "modes_as_cm-1_and_gruneisen_parameter": [[68, -0.4], [68, -0.4], [70, -0.5], [70, -0.5], [70, -0.5], [77, -1.2], [77, -1.2], [77, -1.2], [79, 1.0], [84, 0.7], [87, 1.0], [87, 1.0], [88, 0.8], [88, 0.8], [88, 0.8], [100, 0.5], [100, 0.5], [100, 0.5], [102, 0.8], [102, 0.8], [122, 2.0], [122, 2.0], [122, 2.0], [129, 1.6], [130, 1.7], [130, 1.7], [130, 1.7], [140, 1.5], [140, 1.5], [140, 1.5], [145, 1.0], [145, 1.0], [145, 1.0], [153, 1.1], [168, 1.5], [168, 1.5], [168, 1.5], [172, 1.31], [172, 1.31], [172, 1.31], [184, 1.5], [184, 1.5], [188, 1.65], [188, 1.65], [192, 2.31], [199, 2.18], [199, 2.18], [199, 2.18], [211, 1.59], [219, 1.85], [219, 1.85], [222, 1.99], [222, 1.99], [222, 1.99], [235, 2.23], [235, 2.23], [235, 2.23], [247, 1.72], [247, 1.72], [247, 1.72], [248, 1.99], [248, 1.99], [258, 1.64], [258, 1.64], [258, 1.64], [262, 1.79], [262, 1.79], [266, 2.19], [266, 2.19], [266, 2.19], [281, 1.81], [281, 2.04], [281, 2.04], [281, 2.04], [288, 2.03], [288, 2.03], [288, 2.03], [289, 1.51], [289, 1.51], [295, 1.96], [304, 1.87], [304, 1.87], [304, 1.87], [309, 1.61], [309, 1.61], [309, 1.61], [310, 1.24], [310, 1.24], [310, 1.24], [332, 1.83], [332, 0.67], [332, 0.67], [332, 0.67], [338, 0.74], [342, 1.89], [342, 1.89], [352, 1.43], [352, 1.43], [352, 1.43], [353, 1.63], [353, 1.63], [353, 1.63], [359, 1.85], [359, 1.85], [465, 0.97], [465, 0.97], [465, 0.97], [477, 1.21], [484, 1.2], [484, 1.2], [484, 1.2], [489, 1.29], [489, 1.29], [489, 1.29], [512, 1.12], [512, 1.12], [512, 1.12], [528, 1.35], [528, 1.35], [528, 1.35]]}]}, "measured": ["Measured on La2O3 (P-3m1): bulk modulus 113 GPa (powder, high-pressure equation of state).", "Measured on La2O3 (A-type hexagonal, P-3m1): bulk modulus 113 GPa.", "Measured: density 5.898 g/cm³ (cubic).", "Measured on La2O3 (P-3m1): heat capacity 108.8 J/(mol K) (298.15 K, evaluated compilation).", "Measured on La2O3 (P-3m1): heat capacity 108.77 J/(mol K).", "Measured on La2O3 (P-3m1): linear thermal expansion coefficient 11.9 10⁻⁶/K (298 to 1053 K).", "Measured on La2O3 (hexagonal, P-3m1): linear thermal expansion coefficient 11.9 10⁻⁶/K.", "Measured on La2O3 (P-3m1): linear thermal expansion coefficient 12.01 10⁻⁶/K (300 to 1273 K).", "Measured: volume 18.62 Å³/atom (diffraction)."], "structure": {"cell": {"a": 11.379}, "sites": [["La", "8a", 0, 0, 0], ["La", "24d", 0.2789, 0, 0.25], ["O", "48e", 0.102, 0.1393, 0.6285]], "relaxed_in": "r²SCAN", "starting_structure": "a calculated one from the Materials Project"}, "ground_state": {"method": "r²SCAN", "program": "dft", "energy_above_hull_meV_per_atom": 0, "magnetic_order": "none"}, "notes_on_the_results": {"notes": ["The wavevectors were chosen by the learned potentials PET-MAD and PET-OMat, which give 8.2 and 8.4 × 10⁻⁶/K for the mean coefficient, on structures that the potentials relaxed and DFT didn't. In our tests on smaller cells such a set typically missed a denser one's mean coefficient by 1%, and one time in ten by 4%.", "The middle third of the modes may lie on both sides of a gap in the spectrum, and so has no mean frequency.", "Modes with a negative Grüneisen parameter cancel 4% of what the rest adds to the mean coefficient.", "In DFT the crystal has no imaginary mode at the wavevectors that were calculated for these numbers, near the volume that zero-point motion gives it. It is stable throughout the zone in the learned potentials PET-MAD and PET-OMat, on structures that the potentials relaxed and DFT didn't.", "A separate calculation of its harmonic spectrum, by frozen waves, found no imaginary mode at its own wavevectors."]}, "run_times": {"this_property": ["The learned potential PET-MAD, relaxation, and quasi-harmonic phonons in supercells (40-atom unit cell): 61 s on 16 vCPUs (AMD EPYC).", "The learned potential PET-OMat, relaxation, and quasi-harmonic phonons in supercells (40-atom unit cell): 35 s on 16 vCPUs (Intel Xeon).", "r²SCAN single point, 14 runs (40 atoms, 32 k-points): 25 to 39 s each on 4 vCPUs (AMD EPYC), summing to 7.0 min.", "r²SCAN single point, 12 runs (80 atoms, 8 k-points): 29 to 63 s each on 16 vCPUs (AMD EPYC), summing to 8.4 min.", "Together these used 3.1 vCPU-hours."]}}